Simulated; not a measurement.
{"formula": "C3H9BF3P", "space_group": "P2_1/m", "property": "effective masses", "method": {"name": "r²SCAN+rVV10 without spin–orbit coupling or phonons, as the bare bands' conductivity masses, averaged over each edge's carriers at 300 K", "program": "The DFT code and BoltzTraP2 26.3.1", "known_error": "We have no test on crystals of molecules, whose masses depend strongly on the functional, and whose real carriers often hop as small polarons."}, "notes": ["A carrier's mass is the harmonic mean over directions.", "The distance to the next band is the least at one k-point, among the states within 0.1 eV of the edge.", "Values are capped at 50 mₑ. A heavier mass is only rough, and the interpolation's noise can make it far too light.", "Coordinates of k are in the reciprocal axes of the conventional cell.", "The remaining notes are on the crystal's structure and ground state.", "In a crystal of molecules, the gap in r²SCAN+rVV10 was typically 35 to 45% narrower than by G₀W₀ in our tests."], "values": {"electron_mass_mₑ": 1.6, "electron_masses_by_direction_mₑ": {"at 4° from c": 0.9, "along b": 1.8, "at 4° from the normal to the bc plane": 4.3}, "electron_density_of_states_mass_mₑ": 1.9, "effective_density_of_conduction_states_at_300_K_per_cm3": 6.7e+19, "conduction_bottom_at": "zone-boundary point k = (0.5, 0, 0)", "distance_to_the_next_conduction_band_eV": 0.11, "hole_mass_mₑ": 2.3, "hole_masses_by_direction_mₑ": {"along c": 0.84, "along b": 12, "normal to the bc plane": "over 50"}, "hole_density_of_states_mass_mₑ": 6.3, "effective_density_of_valence_states_at_300_K_per_cm3": 4e+20, "valence_top_at": "zone-boundary point k = (0, 0, 0.5)", "distance_to_the_next_valence_band_eV": 0.0}, "structure": {"cell": {"a": 5.693, "b": 8.876, "c": 6.605, "beta": 114.44}, "sites": [["C", "2e", 0.2244, 0.25, 0.4212], ["C", "4f", 0.2618, 0.5878, 0.7409], ["H", "2e", 0.2278, 0.25, 0.5875], ["H", "4f", 0.1773, 0.4856, 0.7735], ["H", "4f", 0.2428, 0.5881, 0.5696], ["H", "4f", 0.3239, 0.1501, 0.401], ["H", "4f", 0.4657, 0.5921, 0.8536], ["B", "2e", 0.8937, 0.25, 0.9035], ["P", "2e", 0.898, 0.25, 0.2117], ["F", "2e", 0.1502, 0.25, 0.9278], ["F", "4f", 0.2322, 0.6204, 0.2079]], "relaxed_in": "r²SCAN+rVV10", "starting_structure": "a measured one from the Crystallography Open Database"}, "ground_state": {"method": "r²SCAN+rVV10", "program": "dft", "energy_above_hull_meV_per_atom": 0, "magnetic_order": "none"}, "notes_on_the_results": {"notes": ["Holes, whose edge lies at the zone-boundary point k = (0, 0, 0.5): 0.84 mₑ along c, 12.1 along b and 59 normal to the bc plane, with a harmonic mean of 2.32. Their density-of-states mass, with all bands and valleys, is 6.32 mₑ. At the edge's own wavevector, the next band lies 0.08 eV lower. Among the states within 0.1 eV of the edge, that vertical distance falls to zero.", "The remaining notes are on the crystal's structure and ground state.", "Its volume ends 7% smaller than in the measured structure from which it began. The calculation leaves out thermal and zero-point expansion."]}, "run_times": {"this_property": ["r²SCAN+rVV10 single point with band energies, 5 runs (34 atoms, 32 k-points): from 10 s (bands at 58 k-points) to 18 s (bands at 320 k-points) on 16 vCPUs (AMD EPYC), summing to 72 s.", "BoltzTraP2, band interpolation and Boltzmann transport (34 atoms, 6 bands, 569 irreducible k-points): 5 s on 4 vCPUs (AMD EPYC).", "Together these used 20 vCPU-minutes."]}}